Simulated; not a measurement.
{"formula": "CaCuCrSe3", "space_group": "P2_1/m", "property": "Bader charges", "method": {"name": "r²SCAN, with Bader's analysis of the density", "program": "our DFT code", "known_error": "In our tests on over 100 crystals, our DFT code's and VASP's mean charges of an element differed by 0.01 e in the median, and by about 0.3 e at most, in perchlorates, where our DFT code's match a calculation with all the electrons."}, "notes": ["Sites are numbered by element in the order of the structure's list, and are given only where an element's atoms differ by 0.05 e or more.", "A Bader charge is not an oxidation state: in a salt it's usually smaller, and in an alloy it also counts how the atoms share the space.", "Our own script averages the atoms' charges, and gives any maximum of the density on a bond between two like atoms of a non-metal or metalloid to those atoms.", "The remaining notes are on the crystal's structure and ground state.", "r²SCAN can choose the wrong magnetic order, or give one to a crystal that really has none."], "caution": "The crystal's structure or ground state is in some doubt; see the notes after the results.", "structure": {"cell": {"a": 7.676, "b": 3.832, "c": 8.618, "beta": 104}, "sites": [["Ca", "2e", 0.1946, 0.25, 0.2567], ["Cu", "2e", 0.0769, 0.25, 0.5842], ["Cr", "2e", 0.6682, 0.25, 0.1569], ["Se", "2e", 0.1137, 0.25, 0.8715], ["Se", "2e", 0.5588, 0.25, 0.854], ["Se", "2e", 0.7426, 0.25, 0.4675]], "relaxed_in": "r²SCAN", "starting_structure": "a calculated one from the Open Quantum Materials Database"}, "values": {"mean_charges_e": {"Ca": 1.5, "Cu": 0.27, "Cr": 1.28, "Se": -1.02}, "charges_of_unlike_sites_e": {"Se1": -1.07, "Se2": -1.02, "Se3": -0.96}, "mean_basin_volumes_Å3": {"Ca": 13.9, "Cu": 12.8, "Cr": 10.9, "Se": 28.5}}, "ground_state": {"method": "r²SCAN", "program": "our DFT code", "energy_above_hull_meV_per_atom": 64, "magnetic_order": "antiferromagnetic"}, "notes_on_the_results": {"notes": ["The remaining notes are on the crystal's structure and ground state.", "Calculated moments can open a gap as narrow as this crystal's in one that is really a metal, as r²SCAN's do in TaSe₂, though a real gap may also be wider."]}, "run_times": {"this_property": ["Our DFT code, r²SCAN single point with Bader charges (24 atoms, 80 k-points, spin-polarised): 65 s on 16 vCPUs (AMD EPYC)."]}}